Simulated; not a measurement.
{"formula": "BAs", "space_group": "F-43m", "property": "point defect", "of": {"defect": "Be on B's site"}, "method": {"name": "r²SCAN supercell at one k-point, searched from several starting structures in PBEsol, corrected for its size, and set against HSE06's band edges, with the energies of the states that are stable or nearly so from a larger supercell of 128 atoms", "program": "VASP 6.6.1, with our DFT code for the band edges and the permittivity, and pydefect 0.10.1 for the correction", "known_error": "Twenty-four acceptors' levels were 0.26 eV from measured ones on average, and mostly too deep; formation energies were 0.5 eV off for Schottky and Frenkel pairs, nearly all in halides, and a like calculation of neutral oxygen vacancies was 0.8 eV off; those tests had no larger supercell, with which 21 acceptors' error fell from 0.22 to 0.16 eV."}, "notes": ["Charges from +1 to −1 were calculated, in a supercell of 54 atoms whose images lie 10.1 Å apart. There, at one mean-value k-point, away from Γ, VASP relaxed six defect structures with PBEsol, and then, with r²SCAN, the best at each charge that the defect held. A relaxation stops, often at its first step in the second functional, once it is predicted to gain under 4 meV more in the first or 8 meV in the second, and that gain is counted. One that runs out of steps may have up to 50 meV left. The size correction (after Kumagai and Oba) uses a static permittivity of 9.4.", "Only the nearest neighbours are listed, so longer bonds may be left out.", "The remaining notes are on the crystal's structure and ground state.", "The gap in r²SCAN is typically 20 to 30% too narrow, by our tests."], "caution": "Some of these results are doubtful; see the notes after them.", "structure": {"cell": {"a": 4.784}, "sites": [["B", "4a", 0, 0, 0], ["As", "4c", 0.25, 0.25, 0.25]], "relaxed_in": "r²SCAN", "starting_structure": "a measured one from the Crystallography Open Database"}, "values": {"host_band_gap_eV": 1.83, "stable_charges": [0, -1], "transition_levels": [{"charges": "0/-1", "above_valence_band_eV": 0.07, "below_conduction_band_eV": 1.76, "kind": "shallow acceptor"}], "formation_energy_with_fermi_level_at_valence_band_top_eV": {"0": 1.26, "-1": 1.34}, "formation_energy_with_fermi_level_in_mid_gap_eV": 0.42, "growth_for_these_energies": {"favours_the_defect": "most", "chemical_potentials_from_elements_at_0_K_eV": {"Be": -0.71, "B": -0.24}, "in_equilibrium_with": ["the phases into which the crystal would decompose, in its place", "solid B₆As from the Materials Project", "solid BeAs₂ (structure by analogy)"]}}, "ground_state": {"method": "r²SCAN", "program": "our DFT code", "energy_above_hull_meV_per_atom": 19, "magnetic_order": "none"}, "notes_on_the_results": {"notes": ["Aligned by the mean electrostatic potential, HSE06's valence-band top lies 0.30 eV below r²SCAN's, and its conduction-band bottom 0.16 eV above r²SCAN's, whose gap is 1.38 eV with the supercell's settings. Unless it is said below, a deep level stays put while those edges move, so its depth changes by that edge's shift.", "With r²SCAN, VASP also relaxed the states that are stable or nearly so in a larger supercell, of 128 atoms whose images lie 13.5 Å apart, and corrected them likewise. That changed their energies by −0.14 eV at +1 and −0.05 eV at −1. The results include those changes, while the structures and any other state's energy are the first cell's. Counting from the valence-band top, the first cell alone gave (0/−1) shallow, about 0.074 eV from the valence-band top by a hydrogen-like model.", "The level (0/−1) is shallow: no deeper state of its hole was found by a search that began in PBEsol, and a hydrogen-like model with a calculated band mass of 0.47 free-electron masses binds it by roughly 0.074 eV.", "At a charge of −1, it has 4 As at 2.11 Å, where B had 4 As at 2.07 Å.", "These energies put the crystal 19 meV per atom above its competing phases of other formulas, which is within the functional's error, so it is taken as level with them, which narrows the chemical potentials' range or fixes them.", "With the Fermi level at the valence-band top, the formation energy is 1.28 eV at a charge of +1. By these runs that charge is never stable, and in a larger cell the defect may not keep it.", "With the Fermi level less than 0.49 eV below the conduction-band bottom its energy is below zero, so it would form until it had pushed the Fermi level back."]}, "run_times": {"this_property": ["Our DFT code, r²SCAN single point (2 atoms, 7×7×7 k-mesh): 3 s on 4 vCPUs (AMD EPYC).", "Our DFT code, HSE06 single point with band energies (2 atoms, 8×8×8 k-mesh, bands at 2 k-points): 8 s on 16 vCPUs (AMD EPYC).", "Our DFT code, r²SCAN single point with band energies (2 atoms, 9×9×9 k-mesh, bands at 4 k-points): 4 s on 4 vCPUs (AMD EPYC).", "Our DFT code, r²SCAN DFPT Γ-point phonons, permittivity and Born charges with their ground state (2 atoms, 7×7×7 k-mesh, 7×7×7 k-mesh for the density and further k-points of its own for the field's response): 9 s on 4 vCPUs (AMD EPYC).", "pydefect, finite-size charge corrections, 8 runs: 2 s each on 4 vCPUs (Intel Xeon), summing to 16 s.", "Its runs, timed or not, include those on the perfect crystal, and any on an element, but not those behind its hull of competing phases."]}}